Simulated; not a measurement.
{"formula": "NiI2", "space_group": "R-3m", "property": "orbital make-up of the electronic states", "method": {"name": "r²SCAN+U+rVV10 (U = 2.4 eV on Ni), with Löwdin's projections of the states", "program": "our DFT code", "known_error": "In our tests on eleven compounds of Cr to Ni, VASP's U, which acts on other orbitals than our DFT code's, gave the d states 1 to 9 points more of the valence edge, in one made the lowest empty state another band's, and moved the d states' centre up by up to 0.4 eV and the anion's p down by up to 0.6 in the five where those were compared, while another choice of orbitals often changes a share by 10 to 60% of itself."}, "notes": ["Our DFT code projects the states on free atoms' orbitals, made orthogonal by Löwdin's method, and our own script averages over energy, so counts and shares are approximate.", "A shell's centre is the mean energy of the middle 80% of its filled states, over all its element's atoms, and its marks are the means around their 10% and 90% points. Its count includes its share of the bonds, so a formally empty shell has one too.", "Energies are from the valence-band top, and states are counted down to −12 eV, or −17 for I 5p. A shell may have gaps between its marks, so its centre is a mean and needn't be a level. Weight in a distant band can pull a mark far out, and the centre too.", "The U lowers the filled states of the shell that it acts on and raises the empty ones, so these figures depend on its size.", "The shares of the highest filled and the lowest empty state are means over any states that are degenerate with them. Those within 0.3 eV can differ, since a flatter band nearby can outweigh that state.", "The rest of the states lies in shells that aren't named, such as most elements' outer s, or in no orbital, as between the atoms. Most metals' empty p shells aren't projected on, so their neighbours' counts and shares take in part of that weight.", "These states are calculated without spin–orbit coupling, which would split I 5p.", "The remaining notes are on the crystal's structure and ground state.", "In our tests on five chlorides and bromides, the gap in r²SCAN with a U was up to 1.5 eV too narrow.", "With spin–orbit coupling a gap in r²SCAN+U+rVV10 is usually too narrow, so it needn't be nearer the real one than the gap without.", "r²SCAN+U+rVV10 can choose the wrong magnetic order, or give one to a crystal that really has none."], "structure": {"cell": {"a": 3.948, "c": 19.913}, "sites": [["Ni", "3a", 0, 0, 0], ["I", "6c", 0, 0, 0.2555]], "relaxed_in": "r²SCAN+U+rVV10 (U = 2.4 eV on Ni)", "starting_structure": "a calculated one from the Materials Project"}, "values": {"filled_shells": {"Ni 3d": {"electrons_per_atom": 8.4, "centre_eV": -3.77, "lower_mark_eV": -5.3, "upper_mark_eV": -2.0}, "I 5p": {"electrons_per_atom": 5.4, "centre_eV": -2.17, "lower_mark_eV": -4.5, "upper_mark_eV": -0.5}}, "shares_within_0.3_eV_of_the_valence_band_top_percent": {"I 5p": 93, "Ni 3d": 7, "the rest": 1}, "shares_within_0.3_eV_of_the_conduction_band_bottom_percent": {"Ni 3d": 75, "I 5p": 22, "the rest": 4}, "shares_of_the_highest_filled_state_percent": {"I 5p": 91, "Ni 3d": 8, "the rest": 1}, "shares_of_the_lowest_empty_state_percent": {"Ni 3d": 78, "I 5p": 18, "the rest": 4}}, "ground_state": {"method": "r²SCAN+U+rVV10", "program": "our DFT code", "energy_above_hull_meV_per_atom": 0, "magnetic_order": "antiferromagnetic"}, "run_times": {"this_property": ["Our DFT code, r²SCAN+U+rVV10 single point with density of states (6 atoms, 8×8×8 k-mesh, 16×16×16 k-mesh for the density of states, spin-polarised): 37 s on 16 vCPUs (AMD EPYC)."]}}